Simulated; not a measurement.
{"formula": "Ga3ThBr7", "space_group": "Cm", "property": "electric field gradients and quadrupole couplings", "method": {"name": "r²SCAN+rVV10", "program": "dft", "known_error": "In our tests on 74 crystals, 83 quadrupole couplings of various elements lay typically 10% from the measured ones, and within 25% four times in five, though small ones can be far off."}, "notes": ["The gradients are for atoms at rest. Vzz is the tensor's principal value of largest size. A coupling is the size of eQVzz/h, for the isotope's tabulated quadrupole moment Q (Stone, IAEA, INDC(NDS)-0833, 2021). A site's number counts its element's sites in the structure's order.", "Spin–orbit coupling is left out, which can move the gradients at and beside Th. In our tests it moved some heavy elements' by next to nothing, and Bi's in Bi₂Se₃ by over half.", "We haven't compared a gradient at Th with measurement, so the known error doesn't cover it.", "The remaining notes are on the crystal's structure and ground state.", "The gap of a halide in r²SCAN+rVV10 is typically 25 to 35% too narrow, by our tests."], "caution": "Some of these results are doubtful; see the notes after them.", "structure": {"cell": {"a": 10.614, "b": 9.882, "c": 7.802, "beta": 113.92}, "sites": [["Ga", "2a", 0, 0, 0], ["Ga", "4b", -0.022, 0.2621, 0.4228], ["Th", "2a", 0.3826, 0, 0.8572], ["Br", "2a", 0.0718, 0, 0.701], ["Br", "2a", 0.3029, 0, 0.1786], ["Br", "2a", 0.5694, 0, 0.664], ["Br", "4b", 0.0823, 0.3093, 0.0931], ["Br", "4b", 0.2948, 0.2388, 0.6269]], "relaxed_in": "r²SCAN+rVV10", "starting_structure": "a calculated one from the Alexandria database"}, "values": {"sites": {"Ga1": {"Vzz_1e21_V_per_m2": -4.41, "asymmetry": 0.01, "isotope": "69Ga", "quadrupole_coupling_size_MHz": 18.2, "highest_NQR_line_MHz": 9.11}, "Ga2": {"Vzz_1e21_V_per_m2": -1.35, "asymmetry": 0.87, "isotope": "69Ga", "quadrupole_coupling_size_MHz": 5.59, "highest_NQR_line_MHz": 3.13}, "Th": {"Vzz_1e21_V_per_m2": 8.34, "asymmetry": 0.57, "isotope": "229Th", "quadrupole_coupling_size_MHz": 627, "highest_NQR_line_MHz": 178}, "Br1": {"Vzz_1e21_V_per_m2": -9.85, "asymmetry": 0.92, "Vzz_axis": "along b", "isotope": "79Br", "quadrupole_coupling_size_MHz": 73.5, "highest_NQR_line_MHz": 41.6}, "Br2": {"Vzz_1e21_V_per_m2": 4.77, "asymmetry": 0.96, "Vzz_axis": "at 47° to its shortest bond (to Ga)", "isotope": "79Br", "quadrupole_coupling_size_MHz": 35.6, "highest_NQR_line_MHz": 20.4}, "Br3": {"Vzz_1e21_V_per_m2": -7.98, "asymmetry": 0.27, "Vzz_axis": "at 64° to its shortest bond (to Ga)", "isotope": "79Br", "quadrupole_coupling_size_MHz": 59.5, "highest_NQR_line_MHz": 30.1}, "Br4": {"Vzz_1e21_V_per_m2": 7.27, "asymmetry": 0.26, "Vzz_axis": "at 14° to its shortest bond (to Th)", "isotope": "79Br", "quadrupole_coupling_size_MHz": 54.3, "highest_NQR_line_MHz": 27.4}, "Br5": {"Vzz_1e21_V_per_m2": -6.68, "asymmetry": 0.55, "Vzz_axis": "at 80° to its shortest bond (to Th)", "isotope": "79Br", "quadrupole_coupling_size_MHz": 49.9, "highest_NQR_line_MHz": 26.2}}}, "ground_state": {"method": "r²SCAN+rVV10", "program": "dft", "energy_above_hull_meV_per_atom": 110, "magnetic_order": "none"}, "notes_on_the_results": {"notes": ["By Löwdin's projections, Br1's p orbital along the axis of Vzz holds 1.83 electrons, and the two across it 1.73 each on average; Br3's p orbital along the axis of Vzz holds 1.82 electrons, and the two across it 1.72 each on average; Br4's p orbital along the axis of Vzz holds 1.70 electrons, and the two across it 1.81 each on average. These counts move charge from anions to cations, so they compare only between sites with like neighbours, and to about 0.03 electron. In our tests an imbalance of under 0.2 electron followed the gradient poorly.", "Where the asymmetry is near 1, Vzz's sign and axis say little.", "The remaining notes are on the crystal's structure and ground state.", "The crystal's relaxation moved far from the starting structure."]}, "run_times": {"this_property": ["r²SCAN+rVV10 single point with electric field gradients (11 atoms, 100 k-points): 24 s on 16 vCPUs (Intel Xeon).", "r²SCAN+rVV10 single point (11 atoms, 100 k-points): 22 s on 16 vCPUs (Intel Xeon).", "Together these used 12 vCPU-minutes."]}}